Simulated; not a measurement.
{"formula": "Rb3LiMn2Cl8", "space_group": "P-3m1", "property": "refractive index and optical absorption", "method": {"name": "r²SCAN+U+rVV10 by independent particles, moved to HSE06's gap, without excitons, local fields, phonons or spin–orbit coupling", "program": "dft", "known_error": "We have no test on magnets, and in our tests on 54 other crystals with direct gaps over 1.2 eV, it missed the refractive index measured below the gap by 3% on average."}, "notes": ["In a magnet one shift for all transitions is crude, and those within an ion's own shell, which colour many such crystals, are missing.", "The onsets share the error of HSE06's gap. We have no test on such salts of divalent manganese, and in our tests on ten ionic halides without moments, to which it gave 4 to 6 eV, HSE06 was 1.1 to 2.6 eV narrower than the measured band gap.", "The remaining notes are on the crystal's structure and ground state.", "In our tests on five chlorides and bromides, the gap in r²SCAN with a U was up to 1.5 eV too narrow.", "r²SCAN+U+rVV10 can choose the wrong magnetic order, or give one to a crystal that really has none."], "caution": "Some of these results are doubtful; see the notes after them.", "structure": {"cell": {"a": 7.065, "c": 9.139}, "sites": [["Rb", "1a", 0, 0, 0], ["Rb", "2d", "1/3", "2/3", 0.3841], ["Li", "1b", 0, 0, 0.5], ["Mn", "2d", "1/3", "2/3", 0.7936], ["Cl", "2d", "1/3", "2/3", 0.0454], ["Cl", "6i", 0.1609, 0.8391, 0.6766]], "relaxed_in": "r²SCAN+U+rVV10 (U = 1.7 eV on Mn)", "starting_structure": "a calculated one from the Alexandria database"}, "values": {"refractive_index_at_long_wavelengths": 1.64, "electronic_permittivity": 2.7, "refractive_index_at_589_nm": 1.66, "refractive_index_at_589_nm_by_polarisation": {"across c": 1.65, "along c": 1.68}, "birefringence_at_long_wavelengths": 0.029, "birefringence_at_589_nm": 0.031, "abbe_number": 44, "onset_of_direct_absorption_at_1_per_μm_eV": 5.62, "onset_above_band_gap_eV": 0.26, "onset_of_direct_absorption_at_10_per_μm_eV": 6.55, "direct_absorption_at_589_nm_per_μm": 0, "efficiency_of_an_ideal_solar_cell_0.5_μm_thick_by_direct_absorption_percent": 0.0}, "ground_state": {"method": "r²SCAN+U+rVV10", "program": "dft", "energy_above_hull_meV_per_atom": 61, "magnetic_order": "antiferromagnetic"}, "notes_on_the_results": {"notes": ["Every transition is moved up by 0.76 eV, which makes the least direct gap 5.39 eV, as in HSE06. The band gap in HSE06 is 5.36 eV, and without phonons nothing is absorbed between the two.", "The transition across r²SCAN+U+rVV10's least direct gap is weak: its Kane energy 2|p|²/m is 0.46 eV, as a mean over polarisations (0.69 across c and 0.00 along c). That is summed over the 2 transitions within about 0.03 eV of the lowest. The first transition at that point whose mean Kane energy is 1 eV or more lies 1.31 eV higher.", "Some polarisation reaches 1 per μm at 5.45 eV, and at 5.74 eV all of them do, a spread of 0.28 eV. By axis, it is first reached at 5.57 eV across c and 5.73 eV along c. In between, the strongest absorption falls back to 1.8 per μm, at 5.66 eV.", "Up to 12 eV, the mean ε₂, smoothed by 0.1 eV, has peaks of 2.0 at 7.1 eV, 3.5 at 9.1 eV and 3.6 at 10.9 eV.", "The order of its spins splits polarisations that the given structure makes alike, so the spread of the onsets is unsure, and the birefringence may owe something to that order."]}, "run_times": {"this_property": ["HSE06 single point with band energies (28 atoms, 8 k-points, bands at 4 k-points, spin-polarised): 37 s on 32 vCPUs (Intel Xeon).", "r²SCAN+U+rVV10 single point with independent-particle optics (28 atoms, 72 k-points, 276 bands, k·p interpolation between the k-points, spin-polarised): 88 s on 16 vCPUs (AMD EPYC).", "r²SCAN+U+rVV10 single point with independent-particle optics (28 atoms, 72 k-points, 1 k-point for the optics, 97 empty bands, spin-polarised): 38 s on 16 vCPUs (AMD EPYC).", "Together these used 53 vCPU-minutes."]}}